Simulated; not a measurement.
{"formula": "BaPb2BrF5", "space_group": "P4/nmm", "property": "shifts of the vibrations at Γ with pressure", "method": {"name": "harmonic modes at Γ, from force constants by perturbation theory in r²SCAN, in cells with 2% less and more volume, with the shape and atoms relaxed", "program": "The DFT code, with our own scripts for the modes and their slopes", "known_error": "In our tests on 14 insulators without moments, half of 62 measured slopes, all under 10 cm⁻¹ per GPa, were met within 0.4, and nine in ten within 1.1."}, "notes": ["A Grüneisen parameter is −d ln ν/d ln V, and a slope is that times the frequency over the bulk modulus, both at zero pressure and 0 K.", "Under 50 cm⁻¹ neither a Grüneisen parameter nor a slope counts as a value, since a small error in the forces can change them much.", "In our tests, two codes' Grüneisen parameters differed by up to 0.15 for lines above 170 cm⁻¹, and mostly by up to 0.4 for those from 90 to 150, and none under 90 was compared. For a line near 90 cm⁻¹ that pressure softens fast, they were −5.9 and −4.4.", "Polar modes are taken at their transverse frequencies.", "The vibrations are calculated without spin–orbit coupling, which can shift them with such heavy atoms.", "The remaining notes are on the crystal's structure and ground state.", "Without spin–orbit coupling, the gap in r²SCAN of a halide of Tl or Pb is typically about 10% too narrow.", "With spin–orbit coupling a gap in r²SCAN is usually too narrow, so it needn't be nearer the real one than the gap without."], "values": {"highest_mode_slope_cm-1_per_GPa": 6.9, "highest_mode_gruneisen_parameter": 0.75, "least_gruneisen_parameter_of_modes_from_50_cm-1": 0.18, "modes": [{"frequency_cm-1": 39, "symmetry": "Eg", "allowed_in": "Raman", "gruneisen_parameter": null, "slope_cm-1_per_GPa": null, "kinetic_energy_and_motion": "Pb 76%, F 16%"}, {"frequency_cm-1": 53, "symmetry": "Eu", "allowed_in": "infrared", "gruneisen_parameter": 6.7, "slope_cm-1_per_GPa": 8.6, "kinetic_energy_and_motion": "Br 86%"}, {"frequency_cm-1": 59, "symmetry": "Eg", "allowed_in": "Raman", "gruneisen_parameter": 1.8, "slope_cm-1_per_GPa": 2.6, "kinetic_energy_and_motion": "Pb 48%, Ba 34%, F 17%"}, {"frequency_cm-1": 64, "symmetry": "B1g", "allowed_in": "Raman", "gruneisen_parameter": 3.9, "slope_cm-1_per_GPa": 6.0, "kinetic_energy_and_motion": "Br 96%"}, {"frequency_cm-1": 66, "symmetry": "A2u", "allowed_in": "infrared", "gruneisen_parameter": 3.8, "slope_cm-1_per_GPa": 6.2, "kinetic_energy_and_motion": "Br 83%"}, {"frequency_cm-1": 68, "symmetry": "Eu", "allowed_in": "infrared", "gruneisen_parameter": 2.2, "slope_cm-1_per_GPa": 3.6, "kinetic_energy_and_motion": "Ba 69%, Pb 26%"}, {"frequency_cm-1": 72, "symmetry": "Eg", "allowed_in": "Raman", "gruneisen_parameter": 3.5, "slope_cm-1_per_GPa": 6.2, "kinetic_energy_and_motion": "Br 94%"}, {"frequency_cm-1": 76, "symmetry": "A1g", "allowed_in": "Raman", "gruneisen_parameter": 0.9, "slope_cm-1_per_GPa": 1.7, "kinetic_energy_and_motion": "Pb 96%"}, {"frequency_cm-1": 85, "symmetry": "A1g", "allowed_in": "Raman", "gruneisen_parameter": 1.0, "slope_cm-1_per_GPa": 2.0, "kinetic_energy_and_motion": "Pb 93%"}, {"frequency_cm-1": 86, "symmetry": "A2u", "allowed_in": "infrared", "gruneisen_parameter": 1.2, "slope_cm-1_per_GPa": 2.5, "kinetic_energy_and_motion": "Pb 96%"}, {"frequency_cm-1": 94, "symmetry": "B1g", "allowed_in": "Raman", "gruneisen_parameter": 1.4, "slope_cm-1_per_GPa": 3.1, "kinetic_energy_and_motion": "Ba 97%"}, {"frequency_cm-1": 94, "symmetry": "Eu", "allowed_in": "infrared", "gruneisen_parameter": 0.6, "slope_cm-1_per_GPa": 1.4, "kinetic_energy_and_motion": "Pb 91%"}, {"frequency_cm-1": 110, "symmetry": "Eg", "allowed_in": "Raman", "gruneisen_parameter": 1.7, "slope_cm-1_per_GPa": 4.5, "kinetic_energy_and_motion": "Pb 60%, F 25%"}, {"frequency_cm-1": 111, "symmetry": "A2g", "allowed_in": "neither Raman nor infrared", "gruneisen_parameter": 2.0, "slope_cm-1_per_GPa": 5.3, "kinetic_energy_and_motion": "F 100%"}, {"frequency_cm-1": 124, "symmetry": "A1u", "allowed_in": "neither Raman nor infrared", "gruneisen_parameter": 1.8, "slope_cm-1_per_GPa": 5.4, "kinetic_energy_and_motion": "F 100%"}, {"frequency_cm-1": 136, "symmetry": "Eg", "allowed_in": "Raman", "gruneisen_parameter": 1.9, "slope_cm-1_per_GPa": 6.1, "kinetic_energy_and_motion": "F 55%, Ba 42%"}, {"frequency_cm-1": 141, "symmetry": "Eu", "allowed_in": "infrared", "gruneisen_parameter": 2.1, "slope_cm-1_per_GPa": 7.1, "kinetic_energy_and_motion": "F 89%"}, {"frequency_cm-1": 142, "symmetry": "A2u", "allowed_in": "infrared", "gruneisen_parameter": 0.8, "slope_cm-1_per_GPa": 2.6, "kinetic_energy_and_motion": "Ba 66%, Pb 31%"}, {"frequency_cm-1": 171, "symmetry": "Eu", "allowed_in": "infrared", "gruneisen_parameter": 1.42, "slope_cm-1_per_GPa": 5.9, "kinetic_energy_and_motion": "F 92%"}, {"frequency_cm-1": 175, "symmetry": "Eg", "allowed_in": "Raman", "gruneisen_parameter": 1.29, "slope_cm-1_per_GPa": 5.5, "kinetic_energy_and_motion": "F 95%"}, {"frequency_cm-1": 215, "symmetry": "Eu", "allowed_in": "infrared", "gruneisen_parameter": 1.38, "slope_cm-1_per_GPa": 7.2, "kinetic_energy_and_motion": "F 93%"}, {"frequency_cm-1": 220, "symmetry": "B1u", "allowed_in": "neither Raman nor infrared", "gruneisen_parameter": 1.28, "slope_cm-1_per_GPa": 6.8, "kinetic_energy_and_motion": "F 100%"}, {"frequency_cm-1": 229, "symmetry": "B2g", "allowed_in": "Raman", "gruneisen_parameter": 1.22, "slope_cm-1_per_GPa": 6.8, "kinetic_energy_and_motion": "F 100%; stretches Pb–F"}, {"frequency_cm-1": 238, "symmetry": "Eg", "allowed_in": "Raman", "gruneisen_parameter": 1.11, "slope_cm-1_per_GPa": 6.4, "kinetic_energy_and_motion": "F 93%; stretches Pb–F"}, {"frequency_cm-1": 238, "symmetry": "B1g", "allowed_in": "Raman", "gruneisen_parameter": 0.89, "slope_cm-1_per_GPa": 5.1, "kinetic_energy_and_motion": "F 98%"}, {"frequency_cm-1": 247, "symmetry": "A1g", "allowed_in": "Raman", "gruneisen_parameter": 0.31, "slope_cm-1_per_GPa": 1.8, "kinetic_energy_and_motion": "F 100%; stretches Pb–F"}, {"frequency_cm-1": 251, "symmetry": "A2u", "allowed_in": "infrared", "gruneisen_parameter": 0.4, "slope_cm-1_per_GPa": 2.5, "kinetic_energy_and_motion": "F 86%; stretches Pb–F"}, {"frequency_cm-1": 276, "symmetry": "B2u", "allowed_in": "neither Raman nor infrared", "gruneisen_parameter": 0.76, "slope_cm-1_per_GPa": 5.1, "kinetic_energy_and_motion": "F 100%"}, {"frequency_cm-1": 281, "symmetry": "B1u", "allowed_in": "neither Raman nor infrared", "gruneisen_parameter": 1.05, "slope_cm-1_per_GPa": 7.2, "kinetic_energy_and_motion": "F 100%; stretches Pb–F"}, {"frequency_cm-1": 283, "symmetry": "B2g", "allowed_in": "Raman", "gruneisen_parameter": 1.04, "slope_cm-1_per_GPa": 7.2, "kinetic_energy_and_motion": "F 100%; stretches Pb–F"}, {"frequency_cm-1": 307, "symmetry": "Eg", "allowed_in": "Raman", "gruneisen_parameter": 1.01, "slope_cm-1_per_GPa": 7.5, "kinetic_energy_and_motion": "F 99%; stretches Pb–F"}, {"frequency_cm-1": 310, "symmetry": "Eu", "allowed_in": "infrared", "gruneisen_parameter": 1.05, "slope_cm-1_per_GPa": 7.9, "kinetic_energy_and_motion": "F 99%; stretches Pb–F"}, {"frequency_cm-1": 313, "symmetry": "A2u", "allowed_in": "infrared", "gruneisen_parameter": 0.18, "slope_cm-1_per_GPa": 1.4, "kinetic_energy_and_motion": "F 99%; stretches Pb–F"}, {"frequency_cm-1": 354, "symmetry": "A1g", "allowed_in": "Raman", "gruneisen_parameter": 0.56, "slope_cm-1_per_GPa": 4.8, "kinetic_energy_and_motion": "F 90%; stretches Pb–F"}, {"frequency_cm-1": 378, "symmetry": "A1g", "allowed_in": "Raman", "gruneisen_parameter": 0.43, "slope_cm-1_per_GPa": 4.0, "kinetic_energy_and_motion": "F 98%; stretches Pb–F"}, {"frequency_cm-1": 380, "symmetry": "A2u", "allowed_in": "infrared", "gruneisen_parameter": 0.75, "slope_cm-1_per_GPa": 6.9, "kinetic_energy_and_motion": "F 98%; stretches Pb–F"}], "bulk_modulus_GPa": 41, "percent_change_of_axes_for_1_percent_of_volume": {"a": 0.25, "c": 0.5}}, "structure": {"origin_choice": 2, "cell": {"a": 5.954, "c": 9.731}, "sites": [["Ba", "2a", 0.75, 0.25, 0], ["Pb", "2c", 0.25, 0.25, 0.2752], ["Pb", "2c", 0.25, 0.25, 0.6795], ["Br", "2b", 0.75, 0.25, 0.5], ["F", "2c", 0.25, 0.25, 0.0387], ["F", "8j", 0.0156, 0.0156, 0.8137]], "relaxed_in": "r²SCAN", "starting_structure": "a calculated one from the Materials Project"}, "ground_state": {"method": "r²SCAN", "program": "dft", "energy_above_hull_meV_per_atom": 0, "magnetic_order": "none"}, "notes_on_the_results": {"notes": ["A separate calculation of its harmonic spectrum, by frozen waves, found no imaginary mode at its own wavevectors."]}, "run_times": {"this_property": ["r²SCAN relaxation in a fixed cell, 5 runs (18 atoms, 128 k-points): from 10 s (1 step) to 23 s (5 steps) on 16 vCPUs (AMD EPYC), summing to 79 s.", "r²SCAN DFPT Γ-point phonons with their ground state, 3 runs (18 atoms, 36 k-points): 33 to 63 s each on 16 vCPUs (Intel Xeon), summing to 2.2 min.", "Together these used 56 vCPU-minutes."]}}